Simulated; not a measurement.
{"formula": "La(CN2)Cl", "space_group": "P2_1/m", "property": "point defect", "of": {"defect": "interstitial N"}, "method": {"name": "HSE06 supercell at one k-point, with the atoms held where r²SCAN left them after a search in PBEsol, and corrected for its size", "program": "VASP 6.6.1, with our DFT code for the band gap and the permittivities, and pydefect 0.10.1 for the correction"}, "notes": ["Charges from +3 to −3 were calculated, in a supercell of 60 atoms whose images lie 9.7 Å apart. There, at one mean-value k-point, away from Γ, VASP relaxed 32 defect structures with PBEsol, and then, with r²SCAN, the best at each charge that the defect held. A relaxation stops, often at its first step in the second functional, once it is predicted to gain under 4 meV more in the first or 8 meV in the second, and that gain is counted. One that runs out of steps may have up to 50 meV left. The size correction (after Kumagai and Oba) uses a static permittivity of 11.7 to 17.7 by axis.", "Each charge's spin was chosen at a k-point that splits degenerate levels, and in PBEsol unless another came close there, so a higher one may be the true one. Only its likeliest places were calculated, so a lower one may have been missed. Only the nearest neighbours are listed, so longer bonds may be left out.", "The remaining notes are on the crystal's structure and ground state.", "The gap in r²SCAN is typically 20 to 30% too narrow, by our tests."], "caution": "Some of these results are doubtful; see the notes after them.", "structure": {"cell": {"a": 5.338, "b": 4.035, "c": 7.589, "beta": 100.43}, "sites": [["La", "2e", 0.1781, 0.25, 0.236], ["C", "2e", 0.3466, 0.25, 0.8588], ["N", "2e", 0.1225, 0.25, 0.881], ["N", "2e", 0.5676, 0.25, 0.841], ["Cl", "2e", 0.7445, 0.25, 0.4567]], "relaxed_in": "r²SCAN", "starting_structure": "a measured one from the Crystallography Open Database"}, "values": {"host_band_gap_eV": 4.66, "stable_charges": null, "transition_levels": [{"charges": "+3/+2", "above_valence_band_eV": 0.43, "below_conduction_band_eV": 4.23}, {"charges": "+2/0", "above_valence_band_eV": null, "below_conduction_band_eV": null}, {"charges": "0/-1", "above_valence_band_eV": 1.99, "below_conduction_band_eV": 2.67}, {"charges": "-1/-3", "above_valence_band_eV": 3.05, "below_conduction_band_eV": 1.61}]}, "ground_state": {"method": "r²SCAN", "program": "our DFT code", "energy_above_hull_meV_per_atom": 0, "magnetic_order": "none"}, "notes_on_the_results": {"notes": ["VASP then ran HSE06 on seven of the defect's structures and on the perfect cell, with the atoms held. Those are the states that were stable in r²SCAN or might become so, and the hybrid hasn't tested any other charge. The valence-band top is the perfect cell's highest level, moved by r²SCAN's step from its k-point to the true top, and the gap of 4.7 eV is HSE06's by our DFT code.", "At a charge of +1 it was run only without spin, between two states that have spin. So a lower state there may have been missed, and the level that skips it isn't settled.", "As the Fermi level rises through the gap, the defect's charge seems to go from +3 to +2, then 0, then −1, then −3. (+3/+2) lies 0.43 eV above the valence-band top and 4.23 eV below the conduction-band bottom. (+2/0) isn't settled, and came out 1.38 eV above the valence-band top and 3.28 eV below the conduction-band bottom. It takes more than one electron at once, but there the charge +1 lies 0.06 eV higher, so near that a negative U isn't shown. (0/−1) lies 1.99 eV above the valence-band top and 2.67 eV below the conduction-band bottom. (−1/−3) lies 3.05 eV above the valence-band top and 1.61 eV below the conduction-band bottom. It takes more than one electron at once (negative U), and there the charge −2 lies 0.16 eV higher.", "Counting from the valence-band top, the study from r²SCAN's energies, in the same gap, has (+3/+2) at 0.47 eV; (+2/0) at 1.22 eV; (0/−1) at 1.96 eV; (−1/−3) at 3.00 eV.", "At a charge of −3, it has 1 C at 1.33 Å. At a charge of −1, it has 1 C at 1.25 Å and 1 N at 1.43 Å. At a charge of 0, with one unpaired electron and 67% of the atoms' spin on two N, it has 1 C at 1.26 Å and 1 N at 1.33 Å. At a charge of +2, with one unpaired electron and 65% of the atoms' spin on one N, it has 2 N at 1.38 Å, and one La atom has moved 0.7 Å away from it. At a charge of +3, it has 2 N at 1.29 to 1.33 Å, and one N atom has moved 0.9 Å off its site.", "At a charge of +3, HSE06 leaves a force of 1.3 eV/Å, net of any in the perfect cell, on an atom, so that state might gain up to some tenths of an eV by relaxing.", "Much of the conduction-band bottom lies on La, whose 4f levels r²SCAN misplaces, so the defect's levels are less sure than usual. The search stops at a charge of +3, though the defect has more electrons to lose. So a level may be missing where the Fermi level is low.", "In the study in r²SCAN, the last hole at a charge of +3 is bound hardly more deeply, if at all, than one that traps itself in the perfect crystal, which gains 0.41 eV with its self-interaction avoided. So it may belong or pass to the host, and that charge may not be stable. HSE06 often makes so wide a gap too narrow, by a few tenths of an eV or, in the widest, by over 2 eV, so levels may lie further from one edge or both than is given, and one just inside the true gap may be missed."], "on_the_method": {"known_error": "This sort of defect wasn't checked systematically, but donors' levels deeper than 0.1 eV were 0.3 eV from measured ones on average, and anion vacancies' 0.5 eV."}}, "run_times": {"this_property": ["Our DFT code, r²SCAN single point (10 atoms, 60 k-points): 7 s on 4 vCPUs (Intel Xeon 6975P-C).", "Our DFT code, HSE06 single point with band energies (10 atoms, 36 k-points, bands at 3 k-points): 48 s on 16 vCPUs (Intel Xeon).", "Our DFT code, r²SCAN single point with band energies (10 atoms, 120 k-points, bands at 4 k-points): 4 s on 4 vCPUs (AMD EPYC).", "Our DFT code, r²SCAN DFPT Γ-point phonons, permittivity and Born charges with their ground state (10 atoms, 60 k-points, further k-points of its own for the field's response): 21 s on 16 vCPUs (AMD EPYC).", "pydefect, finite-size charge corrections, 44 runs: 2 to 4 s each on 4 vCPUs, summing to 1.7 min.", "Its runs, timed or not, include those on the perfect crystal, and the semilocal search for the defect's structures."]}}